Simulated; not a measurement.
{"property": "how strain changes a point defect's energies", "host": "B20 CoSi", "formula": "CoSi", "defect": "Fe on a site of Co", "symbol": "Fe_Co", "method": "Plane-wave PAW DFT, in a supercell of 128 sites with 4×4×4 k-points, Methfessel–Paxton smearing of 0.2 eV and the defect's own symmetry, at 0 K and without vibrations, dispersion or spin–orbit coupling. It started on that site and was rattled and relaxed, and no other site was searched. PBEsol relaxed the atoms to 0.005 eV/Å without strain, and to 0.01 at each strain of the series. r²SCAN and RPBE each moved the atoms again, without strain. Each method has its own lattice and elastic constants, and its cutoff's middle is 390 eV in PBEsol, 570 eV in r²SCAN and 390 eV in RPBE. Each relaxed cell was searched for lower electronic states of that symmetry. A strained one starts from the unstrained structure and magnetic order, so another form may come lower under strain. Dipoles come from the stress less the perfect supercell's, averaged over the defect's own symmetry.", "known_error": "On about 4×4×4 k-points the main method (PBEsol, or RPBE in Fe, Co and Ni) missed 63 measured volumes of solutes and vacancies in elemental metals by just over 25% of their mean size on average, with every clear sign right, which narrowly fails a mark that was set beforehand. It was worst in iron and for both vacancies that were checked, whose contractions came out about twice the measured ones. No compound was checked. The series' departures from straight lines depend on the k-mesh, and are unsure.", "definitions": "Strain and stress are positive in tension. The conventional cell's a lies along x and its b in the plane of x and y, and tensors are listed as xx, yy, zz, yz, xz and xy. The elastic dipole is minus the formation energy's slope in the strain, with the atoms' chemical potentials fixed. The relaxation volume is that energy's slope in the pressure, where 1 Å³ is 6.24 meV/GPa. It's the crystal's change of volume at a fixed number of sites. An atom's listed neighbours are only its nearest, and may leave out bonds that are over about a tenth longer. Under biaxial strain the crystal is a film on the named plane with a free face, and under uniaxial stress a bar along the named direction with free sides, both by linear elasticity.", "notes": [], "host_crystal": {"space_group": "P2_13", "a_b_c_Å": {"PBEsol": [4.385, 4.385, 4.385], "r²SCAN": [4.382, 4.382, 4.382], "RPBE": [4.458, 4.458, 4.458]}, "volume_per_atom_Å3": {"PBEsol": 10.54, "r²SCAN": 10.52, "RPBE": 11.08}, "bulk_modulus_GPa": {"PBEsol": 241, "r²SCAN": 246, "RPBE": 208}, "elastic_constants_in_PBEsol_GPa": {"C11": 406, "C12": 159, "C44": 131}}, "structure_in_PBEsol": {"point_group_within_0.04_Å": "3", "in_words": "One Fe has 7 Si at 2.28 to 2.40 Å, and lies on a site of Co, which in the perfect crystal has 7 neighbours at a mean 2.35 Å.", "nearest_atoms_Å": ["Fe 0.00 0.00 0.00", "Si -1.32 -1.32 -1.32", "Si 0.06 0.88 -2.13", "Si 0.88 -2.13 0.06", "Si -2.13 0.06 0.88", "Si 2.24 0.06 0.87", "Si 0.06 0.87 2.24", "Si 0.87 2.24 0.06"]}, "change_in_the_cell's_moment_μB": {"PBEsol": 0.0, "r²SCAN": 2.1, "RPBE": 1.1}, "guest's_moment_μB": {"PBEsol": 0.0, "r²SCAN": 1.0, "RPBE": 0.5}, "Bader_charges_and_volumes_in_PBEsol": "Fe -0.43 e and 10.9 Å³; the perfect host's Co -0.54 e and 11.1 Å³; the perfect host's Si +0.54 e and 10.0 Å³", "elastic_dipole_eV": {"PBEsol": [0.7, 0.7, 0.7, -0.3, -0.3, -0.3], "r²SCAN": [2.3, 2.3, 2.3, 0.0, 0.0, 0.0], "RPBE": [0.8, 0.8, 0.8, -0.3, -0.3, -0.3]}, "relaxation_volume_Å3": {"PBEsol": 0.4, "r²SCAN": 1.5, "RPBE": 0.6}, "slopes_of_the_formation_energy": {"meV_per_%_of_biaxial_strain": {"(0 0 1)": {"PBEsol": -8, "r²SCAN": -28, "RPBE": -10}}, "meV_per_%_of_strain_under_uniaxial_stress": {"[1 0 0]": {"PBEsol": -3, "r²SCAN": -10, "RPBE": -4}}}, "agreement_of_the_methods": "Each of the defect's volumes and slopes has 3 methods. Of the 3 that aren't close to zero, they agree on every sign, and their range is a median 72% of the largest size.", "series_in_PBEsol": {"hydrostatic_pressure": {"volume_change_%": [-1.5, 0.0, 1.5], "pressure_GPa": [3.76, 0.0, -3.48], "defect": {"change_in_formation_energy_meV": [10, 0, -10], "mean_distance_from_Fe_to_its_7_nearest_Si_Å": [2.33, 2.342, 2.354]}}, "biaxial_strain_on_(0 0 1)": {"strain_%": [-2.0, -1.0, 0.0, 1.0, 2.0], "stress_GPa": [-9.63, -4.6, 0.0, 4.21, 8.05], "volume_change_per_unit_strain": 1.22, "defect": {"change_in_formation_energy_meV": [17, 8, 0, -8, -16], "mean_distance_from_Fe_to_its_7_nearest_Si_Å": [2.324, 2.333, 2.342, 2.352, 2.362]}}, "uniaxial_stress_along_[1 0 0]": {"strain_%": [-1.0, 0.0, 1.0], "stress_GPa": [-3.31, 0.0, 3.02], "volume_change_per_unit_strain": 0.44, "defect": {"change_in_formation_energy_meV": [3, 0, -3], "mean_distance_from_Fe_to_its_7_nearest_Si_Å": [2.339, 2.342, 2.346]}}}, "run_times": ["PBEsol relaxation, in the DFT code (128 atoms): 75 s on 32 vCPUs (Intel Xeon).", "PBEsol relaxation and search for lower states of the perfect supercell, in the DFT code (128 atoms): 75 s on 32 vCPUs (AMD EPYC).", "PBEsol relaxation and search for lower states, in the DFT code (128 atoms): 255 s on 32 vCPUs (AMD EPYC).", "PBEsol relaxations and searches for lower states under strain of the perfect supercell, in the DFT code, 3 runs (128 atoms): 165 to 366 s each on 32 vCPUs (AMD EPYC).", "PBEsol relaxations and searches for lower states under strain, in the DFT code, 3 runs (128 atoms): 946 to 1,671 s each on 32 vCPUs (AMD EPYC, Intel Xeon).", "r²SCAN relaxation and search for lower states of the perfect supercell, in the DFT code (128 atoms): 139 s on 32 vCPUs (AMD EPYC).", "r²SCAN relaxation and search for lower states, in the DFT code (128 atoms): 1,327 s on 32 vCPUs (AMD EPYC).", "RPBE relaxation and search for lower states of the perfect supercell, in the DFT code (128 atoms): 73 s on 32 vCPUs (AMD EPYC).", "RPBE relaxation and search for lower states, in the DFT code (128 atoms): 396 s on 32 vCPUs (AMD EPYC)."]}